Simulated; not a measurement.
{"material": "amorphous SiO₂/largely crystalline HfO₂ with an oxide layer of 50% Li and 50% P", "family": "dipole layers between amorphous silica and largely crystalline hafnia", "design": {"dopant": "Li", "codopant": "P", "share": 50}, "added_cations_1e14_per_cm2": {"Li": 3.63, "P": 3.63}, "method": "Learned potentials made this structure. NEP89 quenched the two films, and PET-MAD relaxed them, and then, with every mass set to 25 u, melted the middle of the stack at 5000 K, held it at 3200 K for 4.5 ps, cooled it to 1400 K in 9 ps and then to 100 K, and relaxed it. r²SCAN at 500 eV (PAW, Γ point, dipole correction) then relaxed it for up to 12 steps, towards 0.12 eV/Å. Atoms tagged 0 stayed where the potentials put them, and those tagged 2 moved as one body. The undoped stacks' and crystalline oxides' values were calculated beforehand in the DFT code, with the same PAW files. A threshold shift is the vacuum step of a blank, which is the same stack with a layer of HfO₂, less this stack's. In trials with P alone, no chain of bonds joined the silica to the hafnia in 3 of 16 cells. The shift of such a cell is that of two separate faces with the oxide between them, and not of a bonded gate stack.", "check_against_measurements": "This method missed its check: for six elements, differences between mean shifts were 0.32 V off, where 0.25 was allowed and predicting no change gives 0.44. That supports a large change's direction, and not its size. The other quantities are unchecked. No measured shift was compared for Li. No measured shift was compared for P.", "limits": "There is no silicon channel, gate metal or fixed charge, and the layer was put at the interface by hand. The potentials have no explicit long-range electrostatics. PET-MAD's energies favour large dipoles more than r²SCAN's do, so it probably exaggerates differences between layers. The slab's free faces can set its gap. The melt's height is fixed by an assumed volume for each oxide, which the added thickness mostly repeats.", "note": "This is one small glass. Its step scatters from glass to glass by 0.6 to 1.2 V, depending on the layer, so only the mean of many is a prediction. A state's shares are as the DFT code divides it among the atoms, and another division would give other shares.", "zero_of_the_shifts": "The blank only adds HfO₂ to HfO₂, which should shift nothing, yet its vacuum step lies 0.26 ± 0.05 V from that of the stack with no layer, for an unknown cause. So the zero of these shifts is unsure by about that much, and those from the blank were mostly more negative than the measured ones.", "threshold_shift_of_all_cells_V": {"mean": -0.717, "standard_error": 0.1, "cells": 127, "mean_from_the_stack_with_no_layer": -0.445}, "r2SCAN": {"vacuum_step_hafnia_less_silica_eV": -2.432, "slab_gap_eV": 2.859, "highest_filled_state_shares": {"O": 0.94, "Si": 0.01, "Hf": 0.0, "P": 0.04, "Li": 0.01}, "lowest_empty_state_shares": {"O": 0.4, "Si": 0.0, "Hf": 0.6, "P": 0.0, "Li": 0.0}, "threshold_shift_V": 1.015, "largest_force_left_eV_per_angstrom": 0.32, "dopants": {"Li": {"effective_coordination_number": 3.06, "oxygen_bond_angstrom": 1.909, "share_of_its_oxygens_on_Si": 0.4, "share_of_its_oxygens_on_Hf": 0.2}, "P": {"effective_coordination_number": 3.83, "oxygen_bond_angstrom": 1.533, "share_of_its_oxygens_on_Si": 0.25, "share_of_its_oxygens_on_Hf": 0.44}}, "Si_O_Si_bridges": 44, "oxygens_on_one_Si": 8, "O_O_bonds": 0}, "structure_from_the_learned_potentials": {"cell_angstrom": [10.5, 10.5, 29.0], "elements": "O O O O O O Si O O O O O Si Si O O Si O O Si O O Si Si O O O Si O Si Si O O O O O Si O O O Si O O Si Si Si O Si Si Si Si Si O O Si Si O O O O O Si O O Si O O O O O O O Hf O Hf Hf O Hf Hf Hf O Hf O O O O O O O Hf Hf O Hf Hf O O O O Hf O O O Hf O O O O Hf O O O O O Hf O O O Hf Hf Hf O Hf O O O Hf Hf O O O O O O O O O O Hf Hf O O O Hf O O O P P O O Li O O P O Li O O P O O Li Li O", "tags": "11011101000011110100001111110101011001101010001011111001111110011000000121112121222212212121211121221121211211122111211112222122112212222121112211111111111111111111", "positions_angstrom": [[9.594, 3.928, 11.138], [3.076, 0.377, 12.603], [5.738, 10.232, 6.338], [4.575, 7.183, 14.109], [3.402, 5.317, 12.816], [4.474, 1.352, 10.643], [6.43, 6.566, 7.567], [1.696, 5.44, 10.94], [1.25, 0.537, 7.452], [0.655, 1.933, 5.331], [3.642, 8.702, 6.777], [6.142, 5.999, 9.088], [6.308, 3.316, 13.08], [4.839, 6.29, 10.004], [10.081, 1.278, 9.114], [5.275, 10.152, 16.779], [0.728, 7.141, 7.968], [2.26, 1.906, 9.439], [9.621, 7.134, 5.421], [8.644, 1.46, 8.306], [10.139, 5.967, 7.725], [3.02, 0.403, 5.659], [4.825, 6.094, 12.997], [9.876, 0.438, 12.687], [8.582, 5.117, 13.172], [9.018, 1.544, 11.911], [10.165, 6.584, 11.701], [2.974, 4.574, 11.448], [0.461, 9.756, 5.226], [8.364, 6.383, 14.144], [0.999, 1.764, 8.488], [4.068, 4.857, 10.259], [2.16, 6.698, 7.315], [0.926, 7.481, 9.527], [7.038, 3.244, 11.643], [4.944, 6.432, 6.852], [1.363, 0.512, 5.835], [7.974, 2.424, 9.453], [8.02, 8.708, 10.991], [7.773, 0.113, 8.08], [3.397, 0.738, 9.608], [8.379, 9.39, 5.909], [7.353, 2.748, 14.193], [7.14, 9.61, 6.966], [4.124, 10.233, 6.716], [3.674, 7.267, 7.487], [5.009, 2.311, 13.077], [10.28, 2.947, 6.316], [1.103, 6.975, 11.03], [9.936, 5.064, 12.245], [2.087, 9.801, 11.774], [8.424, 2.764, 10.985], [0.612, 4.802, 13.384], [0.056, 8.493, 7.372], [9.87, 8.713, 5.919], [3.851, 1.752, 12.097], [0.607, 10.46, 11.803], [1.916, 8.137, 11.889], [5.87, 4.864, 13.334], [7.483, 5.975, 15.456], [1.583, 5.856, 15.865], [9.252, 5.818, 6.369], [8.962, 2.128, 6.854], [5.187, 6.78, 11.516], [0.383, 5.252, 14.952], [9.746, 4.379, 5.725], [3.961, 7.389, 9.082], [6.796, 8.162, 7.63], [7.65, 5.815, 6.774], [4.055, 0.388, 8.21], [0.745, 3.134, 7.632], [2.669, 9.944, 10.252], [5.103, 6.754, 22.244], [0.162, 10.004, 18.765], [4.885, 0.566, 18.557], [10.177, 8.212, 19.644], [5.102, 2.87, 23.717], [6.961, 8.13, 19.566], [3.353, 4.166, 23.347], [1.522, 0.87, 18.169], [1.603, 2.87, 23.72], [6.854, 9.417, 23.345], [10.353, 0.387, 21.959], [6.853, 2.916, 21.763], [5.593, 7.8, 17.546], [5.106, 8.122, 23.715], [5.103, 0.062, 23.769], [3.402, 1.926, 18.066], [3.351, 2.915, 21.762], [1.566, 5.999, 17.967], [3.353, 9.416, 23.345], [6.77, 1.428, 18.442], [6.851, 4.166, 23.347], [10.176, 3.208, 19.69], [5.311, 9.48, 19.728], [1.614, 7.342, 20.059], [3.353, 0.388, 21.955], [10.23, 3.982, 15.682], [8.601, 6.752, 22.245], [10.356, 8.166, 21.759], [9.842, 6.588, 14.842], [8.651, 1.654, 20.132], [10.353, 9.414, 23.346], [10.107, 9.629, 16.004], [3.354, 5.638, 21.958], [3.227, 7.164, 18.041], [4.943, 1.838, 20.18], [1.603, 6.752, 22.243], [8.469, 9.472, 19.834], [0.994, 4.592, 19.263], [7.698, 3.805, 16.792], [8.604, 8.121, 23.716], [8.603, 0.063, 23.774], [6.919, 3.023, 19.696], [10.217, 1.99, 18.052], [3.218, 4.668, 18.19], [10.354, 2.914, 21.765], [8.699, 0.468, 18.356], [8.76, 2.616, 15.528], [3.384, 3.217, 19.596], [8.572, 6.994, 20.14], [5.104, 1.503, 22.244], [3.354, 8.165, 21.76], [1.603, 5.312, 23.77], [5.103, 5.312, 23.772], [4.864, 5.828, 18.211], [1.603, 1.502, 22.247], [8.604, 2.871, 23.72], [6.752, 8.724, 15.393], [5.295, 4.233, 19.469], [8.599, 5.312, 23.773], [6.852, 5.638, 21.957], [2.957, 10.011, 18.79], [6.857, 8.167, 21.759], [1.603, 8.12, 23.714], [6.856, 0.39, 21.957], [1.604, 0.061, 23.772], [3.485, 8.322, 19.671], [10.352, 4.166, 23.349], [7.448, 9.229, 17.74], [5.114, 6.936, 20.042], [8.487, 4.171, 19.588], [8.605, 1.503, 22.248], [10.351, 5.638, 21.959], [1.471, 9.454, 14.302], [1.497, 0.75, 16.141], [0.661, 10.34, 15.195], [7.71, 8.931, 12.4], [7.095, 5.911, 17.987], [5.473, 4.934, 16.47], [7.628, 10.277, 14.728], [10.355, 0.982, 14.221], [6.506, 9.694, 12.874], [6.242, 8.953, 16.763], [10.455, 7.187, 17.95], [5.429, 8.754, 13.997], [1.627, 1.961, 20.017], [8.921, 9.712, 13.18], [6.98, 5.15, 16.662], [2.805, 3.003, 11.825], [8.317, 0.964, 16.372], [9.996, 7.865, 16.266], [2.769, 7.23, 14.58], [7.745, 7.567, 13.281]]}, "structure_after_r2SCAN": {"cell_angstrom": [10.5, 10.5, 29.0], "elements": "O O O O O O Si O O O O O Si Si O O Si O O Si O O Si Si O O O Si O Si Si O O O O O Si O O O Si O O Si Si Si O Si Si Si Si Si O O Si Si O O O O O Si O O Si O O O O O O O Hf O Hf Hf O Hf Hf Hf O Hf O O O O O O O Hf Hf O Hf Hf O O O O Hf O O O Hf O O O O Hf O O O O O Hf O O O Hf Hf Hf O Hf O O O Hf Hf O O O O O O O O O O Hf Hf O O O Hf O O O P P O O Li O O P O Li O O P O O Li Li O", "tags": "11011101000011110100001111110101011001101010001011111001111110011000000121112121222212212121211121221121211211122111211112222122112212222121112211111111111111111111", "positions_angstrom": [[9.348, 4.082, 11.173], [2.793, 0.428, 12.527], [5.738, 10.232, 6.338], [4.322, 7.336, 13.981], [3.19, 5.383, 12.735], [4.378, 1.32, 10.683], [6.43, 6.566, 7.567], [1.526, 5.45, 10.895], [1.25, 0.537, 7.452], [0.655, 1.933, 5.331], [3.642, 8.702, 6.777], [6.142, 5.999, 9.088], [6.062, 3.378, 13.025], [4.812, 6.279, 9.981], [10.076, 1.286, 9.113], [4.654, 10.582, 16.875], [0.728, 7.141, 7.968], [2.26, 1.922, 9.424], [9.621, 7.134, 5.421], [8.644, 1.46, 8.306], [10.139, 5.967, 7.725], [3.02, 0.403, 5.659], [4.591, 6.171, 12.953], [9.659, 0.442, 12.555], [8.202, 5.377, 13.053], [8.924, 1.643, 11.811], [10.032, 6.703, 11.685], [2.83, 4.609, 11.369], [0.461, 9.756, 5.226], [7.894, 6.534, 14.116], [0.999, 1.764, 8.488], [3.962, 4.88, 10.213], [2.16, 6.698, 7.315], [0.899, 7.525, 9.522], [6.832, 3.261, 11.606], [4.944, 6.432, 6.852], [1.363, 0.512, 5.835], [7.936, 2.469, 9.404], [7.816, 8.561, 10.957], [7.773, 0.113, 8.08], [3.362, 0.727, 9.586], [8.379, 9.39, 5.909], [7.095, 2.892, 14.184], [7.14, 9.61, 6.966], [4.124, 10.233, 6.716], [3.674, 7.267, 7.487], [4.787, 2.349, 13.072], [10.28, 2.947, 6.316], [0.985, 6.995, 11.02], [9.633, 5.24, 12.267], [1.901, 9.83, 11.637], [8.257, 2.859, 10.954], [0.223, 4.984, 13.498], [0.056, 8.493, 7.372], [9.87, 8.713, 5.919], [3.656, 1.778, 12.069], [0.362, 10.327, 11.693], [1.807, 8.168, 11.912], [5.604, 4.911, 13.322], [6.932, 6.111, 15.381], [0.922, 6.006, 16.116], [9.252, 5.818, 6.369], [8.962, 2.128, 6.854], [5.096, 6.779, 11.491], [-0.122, 5.398, 15.044], [9.746, 4.379, 5.725], [3.961, 7.389, 9.082], [6.796, 8.162, 7.63], [7.65, 5.815, 6.774], [4.055, 0.388, 8.21], [0.745, 3.134, 7.632], [2.544, 9.944, 10.157], [4.384, 7.252, 22.32], [-0.578, 10.374, 18.746], [4.165, 1.048, 18.609], [9.476, 8.607, 19.699], [4.384, 3.368, 23.793], [6.244, 8.654, 19.687], [2.634, 4.664, 23.423], [0.814, 1.248, 18.202], [0.884, 3.369, 23.795], [6.135, 9.916, 23.421], [9.634, 0.886, 22.035], [6.134, 3.415, 21.839], [5.0, 8.24, 17.634], [4.386, 8.621, 23.791], [4.384, 0.561, 23.845], [2.645, 2.375, 18.127], [2.632, 3.414, 21.838], [0.974, 6.372, 18.1], [2.634, 9.915, 23.421], [6.087, 1.903, 18.509], [6.132, 4.665, 23.423], [9.523, 3.644, 19.772], [4.592, 9.973, 19.8], [0.92, 7.79, 20.155], [2.634, 0.887, 22.031], [9.683, 4.105, 15.701], [7.882, 7.251, 22.321], [9.638, 8.665, 21.834], [9.318, 6.695, 14.91], [7.966, 2.153, 20.235], [9.634, 9.912, 23.422], [9.635, 9.587, 15.654], [2.635, 6.137, 22.034], [2.583, 7.592, 18.138], [4.222, 2.306, 20.238], [0.884, 7.251, 22.319], [7.795, 9.944, 20.01], [0.57, 4.891, 19.475], [6.918, 4.05, 16.831], [7.884, 8.62, 23.792], [7.884, 0.562, 23.85], [6.235, 3.517, 19.749], [9.536, 2.442, 18.131], [2.632, 5.093, 18.179], [9.635, 3.412, 21.841], [8.001, 0.885, 18.535], [8.146, 2.884, 15.782], [2.608, 3.694, 19.641], [7.833, 7.458, 20.204], [4.385, 2.002, 22.32], [2.635, 8.664, 21.836], [0.884, 5.81, 23.846], [4.384, 5.811, 23.848], [4.256, 6.262, 18.224], [0.884, 2.001, 22.322], [7.885, 3.37, 23.796], [6.245, 9.155, 15.521], [4.615, 4.706, 19.544], [7.88, 5.811, 23.849], [6.133, 6.137, 22.033], [2.26, 10.451, 18.872], [6.138, 8.666, 21.835], [0.884, 8.619, 23.79], [6.136, 0.889, 22.033], [0.885, 0.56, 23.848], [2.8, 8.768, 19.744], [9.633, 4.665, 23.425], [6.8, 9.693, 17.89], [4.437, 7.409, 20.112], [7.85, 4.619, 19.606], [7.886, 2.002, 22.324], [9.632, 6.137, 22.035], [1.422, 9.486, 14.579], [0.847, 0.815, 16.261], [0.337, 10.352, 15.14], [7.366, 9.02, 12.261], [6.456, 6.232, 17.907], [4.779, 5.329, 16.435], [7.904, 10.119, 15.114], [10.268, 0.899, 14.038], [6.102, 9.766, 12.512], [5.641, 9.409, 16.849], [9.792, 7.484, 18.083], [5.333, 8.833, 13.902], [0.9, 2.325, 20.12], [8.543, 9.856, 13.03], [6.292, 5.446, 16.612], [2.651, 3.044, 11.754], [7.959, 1.103, 16.497], [9.526, 7.943, 16.307], [2.496, 7.952, 14.057], [7.302, 7.826, 13.413]]}, "run_times": ["melt and quench of 2 cells with the learned potential PET-MAD, 64 runs (164 atoms): 2,331 to 5,961 s each on 4 vCPUs (AMD EPYC, Intel Xeon).", "r²SCAN relaxation, 128 runs (164 atoms): 110 to 1,378 s each on 16 vCPUs (AMD EPYC, Intel Xeon).", "HSE06 single point, 4 runs (164 atoms): 411 to 694 s each on 16 vCPUs (AMD EPYC, Intel Xeon)."]}